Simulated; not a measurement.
{"formula": "Bi2ZnSnO6", "space_group": "P2_1/c", "property": "refractive index and optical absorption", "method": {"name": "r²SCAN with spin–orbit coupling, by independent particles, with the shift that would give HSE06's gap without the coupling, and without excitons, local fields or phonons", "program": "dft", "known_error": "In our tests it missed 15 measured gaps of compounds of Tl, Pb or Bi by 0.4 eV on average, mostly too low, and eight refractive indices were 4% too high."}, "notes": ["Each transition is smeared by 0.1 eV, which limits how well an onset is placed.", "The remaining notes are on the crystal's structure and ground state.", "With spin–orbit coupling a gap in r²SCAN is usually too narrow, so it needn't be nearer the real one than the gap without."], "values": {"refractive_index_at_long_wavelengths": 2.42, "electronic_permittivity": 5.86, "refractive_index_at_589_nm": 2.55, "refractive_index_at_589_nm_by_polarisation": {"along b": 2.51, "along c": 2.56, "perpendicular to the bc plane": 2.57}, "birefringence_at_long_wavelengths": 0.052, "birefringence_at_589_nm": 0.06, "abbe_number": 15, "onset_of_direct_absorption_at_1_per_μm_eV": 3.66, "onset_above_band_gap_eV": 0.1, "onset_of_direct_absorption_at_10_per_μm_eV": 3.75, "direct_absorption_at_589_nm_per_μm": 0, "efficiency_of_an_ideal_solar_cell_0.5_μm_thick_by_direct_absorption_percent": 0.7}, "structure": {"cell": {"a": 5.516, "b": 5.886, "c": 9.616, "beta": 124.58}, "sites": [["Bi", "4e", 0.2416, 0.0473, 0.751], ["Zn", "2a", 0, 0, 0], ["Sn", "2d", 0.5, 0, 0.5], ["O", "4e", 0.1352, 0.183, 0.4501], ["O", "4e", 0.2743, 0.6958, 0.4482], ["O", "4e", 0.3656, 0.036, 0.2506]], "relaxed_in": "r²SCAN", "starting_structure": "a calculated one from the Alexandria database"}, "ground_state": {"method": "r²SCAN", "program": "dft", "energy_above_hull_meV_per_atom": 72, "magnetic_order": "none"}, "notes_on_the_results": {"notes": ["Every transition is moved up by 0.71 eV, which without the coupling would make the least direct gap 4.13 eV, as in HSE06. The coupling narrows r²SCAN's least direct gap by 0.47 eV, to 2.95 eV, which the shift makes 3.66 eV. It narrows r²SCAN's band gap by 0.48 eV, and the same change turns the 4.03 eV in HSE06 into 3.56 eV.", "Up to 11 eV, the mean ε₂, smoothed by 0.1 eV, has peaks of 6.1 at 4.1 eV, 7.8 at 5.7 eV and 6.3 at 7.3 eV.", "Without the coupling, by the same functional and shift, absorption would reach 1 per μm at 4.13 eV, which is 0.10 eV above its band gap of 4.03 eV; the index at 589 nm would be 2.45; the Abbe number would be 19.7; a film's efficiency would be 0.0%.", "The remaining notes are on the crystal's structure and ground state.", "Without spin–orbit coupling, a wide gap in r²SCAN of an oxide of Bi is typically within about 10% of the measured edge of absorption."]}, "run_times": {"this_property": ["r²SCAN single point (20 atoms, 36 k-points): 14 s on 4 vCPUs (AMD EPYC).", "HSE06 single point with band energies (20 atoms, 24 k-points, bands at 10 k-points): 23 s on 16 vCPUs (AMD EPYC).", "r²SCAN+SOC single point with band energies (20 atoms, 36 k-points, with a search for the band edges over many further k-points): 16 s on 16 vCPUs (AMD EPYC).", "r²SCAN+SOC single point with independent-particle optics (20 atoms, 54 k-points, 1,458-point k-mesh for the optics, 298 bands): 14 min on 16 vCPUs (AMD EPYC).", "r²SCAN single point with independent-particle optics (20 atoms, 54 k-points, 1,458-point k-mesh for the optics, 149 bands): 91 s on 16 vCPUs (AMD EPYC).", "r²SCAN single point with independent-particle optics (20 atoms, 72 k-points, 36-point k-mesh for the optics, 149 bands, k·p interpolation between the k-points): 75 s on 4 vCPUs (AMD EPYC).", "Together these used 4.5 vCPU-hours."]}}